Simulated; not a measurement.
{"formula": "Ba3Mg2As4", "space_group": "C2/m", "property": "surface energy and work function", "of": {"face": "(1 0 0)", "terminations": ["half a plane of Ba, with Mg at 0.57 Å beneath it as cut", "half a plane of Ba, with As at 2.02 Å beneath it as cut"]}, "method": {"name": "r²SCAN+rVV10 on a slab", "program": "dft", "known_error": "In our r²SCAN tests, work functions were 0.2 eV too low on average and up to 0.7 (37 faces of 16 crystals), and five elements' mean surface energies within 21% of measurement; compounds' are untested."}, "notes": ["The surface stress is rough: in our test on one face of a metal, it went from 0.8 to 1.9 N/m with the mesh and the thickness.", "The cut leaves half of one plane on each side, and a face that ends in a whole plane can have very different values.", "The cut breaks 13.5 Ba–As (3.28 to 3.48 Å) and 3.0 Mg–As (2.81 Å) bonds per nm², for the two new faces together.", "The slab's two sides differ, so its energy and stress are their means, and any pair of numbers is in the order of the terminations.", "The slab is bare and stoichiometric. A learned potential (PET-OMat) chose its cut and starting positions, from which r²SCAN+rVV10 relaxed it, with its middle held. A reconstruction may have been missed, and no other thickness was tried."], "caution": "The crystal's structure or ground state is in some doubt; see the notes after the results.", "structure": {"cell": {"a": 17.124, "b": 4.563, "c": 7.296, "beta": 112.28}, "sites": [["Ba", "2a", 0, 0, 0], ["Ba", "4i", 0.1403, 0, 0.5642], ["Mg", "4i", 0.3237, 0, 0.0252], ["As", "4i", 0.207, 0, 0.1822], ["As", "4i", 0.4873, 0, 0.3204]], "relaxed_in": "r²SCAN+rVV10", "starting_structure": "a calculated one, made by putting other elements into a structure from the Materials Project or the Crystallography Open Database and relaxing it with the learned potential PET-OMat", "slab": {"atoms": 36, "thickness_A": 15.8, "surface_cell": {"a": 7.3, "b": 9.13, "gamma": 90.0}}}, "values": {"mean_surface_energy_J_per_m2": 0.82, "work_function_eV": [2.77, 1.7], "mean_tensile_surface_stress_averaged_over_directions_N_per_m": 0.2, "outer_atoms_move_out_from_slab_middle_A": [{"Ba": -0.37}, {"Ba": -0.41}]}, "ground_state": {"method": "r²SCAN+rVV10", "program": "dft", "energy_above_hull_meV_per_atom": 7, "magnetic_order": "none"}, "notes_on_the_results": {"notes": ["The remaining notes are on the crystal's structure and ground state.", "The ground state's bands, in r²SCAN+rVV10, touch or overlap only slightly, and that functional can close a real gap."]}, "run_times": {"this_property": ["The learned potential PET-OMat, first guess at the structure, which DFT may not use (9 atoms): 8 s on 4 vCPUs (AMD EPYC).", "The learned potential PET-OMat, screening and relaxations of candidate slabs, 3 runs (at most 112 atoms): from 42 s (1 face) to 4.1 min (15 faces) on 16 vCPUs (AMD EPYC), summing to 5.7 min.", "r²SCAN+rVV10 relaxation in a fixed cell, 3 runs (cell with vacuum): from 60 s (45 atoms, 15 k-points, 5 steps) to 79 s (36 atoms, 20 k-points, 4 steps) on 16 vCPUs (AMD EPYC), summing to 3.4 min.", "r²SCAN+rVV10 single point, 6 runs: from 59 s (18 atoms, 360 k-points) to 81 s (36 atoms, 48 k-points, cell with vacuum) on 16 vCPUs (AMD EPYC), summing to 6.8 min.", "r²SCAN+rVV10 single point with band energies (36 atoms, 36 k-points, bands at 14 k-points, cell with vacuum): 91 s on 16 vCPUs (AMD EPYC).", "Together these used 4.6 vCPU-hours.", "These runs were for 3 cuts of its faces together."]}}